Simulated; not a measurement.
{"material": "ScNi on F-terminated diamond(111)", "family": "contacts to diamond", "design": {"semiconductor": "diamond", "face": "(111)", "contact": "ScNi", "termination": "F"}, "name": "ScNi on F-terminated diamond(111)", "semiconductor": "diamond", "semiconductor_face": "(111)", "contact": "ScNi", "contact_structure": "relaxed from COD 1523178", "contact_space_group": "Pm-3m", "spin": "none, so any magnetic order is left out", "terminating_element": "F", "segregated_element": null, "method": "Periodic cells of alternating semiconductor and contact, each with two interfaces and its own orientation of the contact, which takes the strain. The learned potential PET-MAD chose each cell's endings and arrangement. Our DFT code then relaxed all but the semiconductor's middle in r²SCAN (PAW, 480 eV). A barrier joins r²SCAN's Fermi level to the bulk's HSE06 band edges through the electrostatic potential in that middle, with spin–orbit coupling in the valence edge. It and the interface energy are means of the cell's two interfaces. The interface energy is against the bulk semiconductor and the strained contact, whose strain energy is the learned potential's, at the chemical potentials given, which are in the middle of any range that is left free, and against the pure element for any added atoms. That with no reservoir has each cell at the potentials that favour it least, of those that the two crystals allow. A relaxation has settled once its forces are under 0.12 eV/Å and the next step promises under 0.03 eV, or once they are under 0.35 eV/Å and two steps have gained under 0.03 eV.", "check_against_measurements": {"summary": "This method failed its comparison with measurements on such contacts. Against published hole barriers of 38 contacts on bare or terminated diamond, it was 0.62 eV off (root mean square), and 0.31 eV too high on average. The difference between two contacts or terminations was 0.66 eV off, which ties with the 0.67 eV of predicting none. Compounds and interface energies are unchecked. That comparison came before terminated faces were made to keep their order, and a rerun of most of those cases was no better. The calculated gap is 5.30 eV, against a measured 5.47 (as quoted by Baumann and Nemanich, Journal of Applied Physics 83, 2072, 1998). So these values are this method's, and aren't known to be a real contact's.", "properties": {}}, "notes": ["the interface energy includes the added atoms' binding, against their own gas or crystal, so it can be negative", "every interface is clean and at 0 K; the search lets the outer 3 to 4 Å of each crystal mix, which for a reactive metal can take up most or all of the contact, as that may be only 11 Å thick", "the search is short and can miss the lowest arrangement, and the barriers have no image lowering or band bending", "the k-mesh is shifted to leave out the zone's centre, so states at a band's very edge aren't sampled; a negative barrier means that the Fermi level lies in the band, and its size is rough", "VASP supplied the band edges' small steps from the k-mesh to the true extrema, and the spin–orbit shift", "each face has one terminating atom for each of its outer atoms, and the search favoured arrangements that keep that layer on it under the contact"], "caution": "Some of these results are doubtful; see the notes after them.", "electron_barrier_eV": 0.6, "hole_barrier_eV": 4.7, "hse06_band_gap_eV": 5.3, "interface_energy_J_per_m2": -4.75, "interface_energy_with_no_reservoir_J_per_m2": -4.54, "values_are": "means over the cells", "cells_without_a_result": 0, "barrier_standard_error_eV": 0.38, "barrier_standard_error_is": "from these cells' scatter", "chemical_potentials_against_the_elements_eV": {"C": 0.0, "Sc": -0.49, "Ni": -0.49}, "cells": [{"contact_face": "(111)", "contact_strains_percent": [-2.0, -2.0], "area_angstrom2": 32.9, "formula": "C108F12Ni12Sc14", "electron_barrier_eV": 0.24, "hole_barrier_eV": 5.05, "interface_energy_J_per_m2": -4.5, "k_mesh": [6, 4, 1], "largest_force_eV_per_angstrom": 0.264, "relaxation_settled": true, "thickest_mixed_layer_angstrom": 0.0, "contact_atoms": 26, "contact_atoms_over_3.6_angstrom_from_the_semiconductors": 26, "structure_from_the_learned_potential": {"lattice_angstrom": [[0.0, 4.361, 0.0], [-7.553, 0.0, 0.0], [-3.817, 0.726, 34.878]], "species": ["Ni", "Ni", "Sc", "Sc", "Ni", "Ni", "Sc", "Sc", "F", "F", "F", "F", "F", "F", "C", "C", "C", "C", "C", "C", "C", "C", "C", "C", "C", "C", "C", "C", "C", "C", "C", "C", "C", "C", "C", "C", "C", "C", "C", "C", "C", "C", "C", "C", "C", "C", "C", "C", "C", "C", "C", "C", "C", "C", "C", "C", "C", "C", "C", "C", "C", "C", "C", "C", "C", "C", "C", "C", "C", "C", "C", "C", "C", "C", "C", "C", "C", "C", "C", "C", "C", "C", "C", "C", "C", "C", "C", "C", "C", "C", "C", "C", "C", "C", "C", "C", "C", "C", "C", "C", "C", "C", "C", "C", "C", "C", "C", "C", "C", "C", "C", "C", "C", "C", "C", "C", "C", "C", "C", "C", "C", "C", "F", "F", "F", "F", "F", "F", "Sc", "Sc", "Ni", "Ni", "Sc", "Sc", "Ni", "Ni", "Sc", "Sc", "Ni", "Ni", "Sc", "Sc", "Ni", "Ni", "Sc", "Sc"], "cartesian_positions_angstrom": [[-5.022, 1.483, -14.583], [-1.245, 3.664, -14.583], [-2.502, 1.483, -13.736], [-6.279, 3.664, -13.735], [0.017, 1.483, -13.038], [-3.76, 3.663, -13.038], [-5.023, 1.483, -11.802], [-1.249, 3.663, -11.804], [-6.291, 0.723, -9.872], [-3.756, 0.722, -9.873], [-1.268, 0.732, -9.872], [-2.52, 2.894, -9.875], [-5.027, 2.918, -9.867], [-7.55, 2.916, -9.872], [-6.289, 0.732, -8.452], [-3.775, 0.73, -8.449], [-1.262, 0.724, -8.451], [-2.514, 2.909, -8.452], [-5.032, 2.905, -8.447], [-0.003, 2.913, -8.45], [-0.002, 1.454, -7.981], [-2.515, 1.456, -7.977], [-1.261, 3.636, -7.974], [-3.773, 3.634, -7.978], [-6.292, 3.636, -7.977], [-5.031, 1.454, -7.973], [0.005, 1.456, -6.423], [-2.518, 1.456, -6.42], [-3.777, 3.632, -6.42], [-5.031, 1.451, -6.417], [-1.258, 3.637, -6.418], [-6.29, 3.632, -6.422], [-1.256, 2.181, -5.913], [-2.519, 0.001, -5.911], [-6.289, 2.18, -5.908], [-3.776, 2.181, -5.907], [-5.034, 4.36, -5.907], [-7.548, 0.002, -5.913], [-3.777, 2.182, -4.364], [-1.259, 2.18, -4.368], [-2.519, 4.359, -4.365], [-6.296, 2.18, -4.364], [-5.034, 4.357, -4.364], [-7.553, 4.359, -4.368], [-3.777, 0.727, -3.855], [-5.036, 2.905, -3.852], [-1.259, 0.726, -3.855], [-2.517, 2.906, -3.854], [-6.294, 0.724, -3.853], [-7.554, 2.907, -3.853], [-3.777, 0.727, -2.313], [-5.036, 2.907, -2.313], [-1.259, 0.727, -2.313], [-2.518, 2.907, -2.313], [-6.294, 0.727, -2.313], [-7.553, 2.907, -2.313], [-2.518, 1.454, -1.799], [-3.777, 3.634, -1.799], [0.0, 1.454, -1.799], [-1.259, 3.634, -1.799], [-5.036, 1.454, -1.799], [-6.294, 3.634, -1.799], [-2.518, 1.454, -0.257], [-3.777, 3.634, -0.257], [0.0, 1.454, -0.257], [-1.259, 3.634, -0.257], [-5.036, 1.454, -0.257], [-6.294, 3.634, -0.257], [-1.259, 2.18, 0.257], [-2.518, 4.361, 0.257], [-6.294, 2.18, 0.257], [0.0, 4.361, 0.257], [-3.777, 2.18, 0.257], [-5.036, 4.361, 0.257], [-1.259, 2.18, 1.799], [-2.518, 4.361, 1.799], [-6.294, 2.18, 1.799], [0.0, 4.361, 1.799], [-3.777, 2.18, 1.799], [-5.036, 4.361, 1.799], [0.0, 2.907, 2.313], [-1.259, 0.727, 2.313], [-5.036, 2.907, 2.313], [-6.294, 0.727, 2.313], [-2.518, 2.907, 2.313], [-3.777, 0.727, 2.313], [0.002, 2.908, 3.854], [-1.258, 0.727, 3.854], [-5.035, 2.906, 3.854], [-6.294, 0.726, 3.853], [-2.518, 2.908, 3.855], [-3.777, 0.726, 3.855], [-7.552, 1.454, 4.36], [-3.778, 3.633, 4.366], [-5.036, 1.452, 4.363], [-2.517, 1.454, 4.362], [-6.292, 3.634, 4.363], [-1.257, 3.633, 4.361], [-3.774, 3.635, 5.91], [-5.034, 1.455, 5.908], [-6.293, 3.636, 5.908], [-2.517, 1.453, 5.906], [-7.552, 1.457, 5.905], [-1.256, 3.637, 5.906], [-1.258, 2.182, 6.412], [-3.774, 2.18, 6.416], [-5.033, 4.362, 6.415], [0.003, 0.004, 6.417], [-2.515, 4.361, 6.418], [-6.293, 2.182, 6.418], [-3.776, 2.182, 7.971], [-1.256, 2.181, 7.968], [-5.032, 0.003, 7.971], [0.004, 4.36, 7.973], [-2.515, 4.363, 7.975], [-6.292, 2.184, 7.975], [-1.254, 0.731, 8.444], [-2.513, 2.905, 8.442], [-5.032, 2.913, 8.445], [-6.289, 0.727, 8.443], [-0.002, 2.907, 8.446], [-3.776, 0.729, 8.445], [-1.245, 0.723, 9.865], [-2.521, 2.91, 9.864], [-5.028, 2.903, 9.866], [0.007, 2.913, 9.865], [-6.292, 0.73, 9.864], [-3.766, 0.733, 9.865], [-1.288, 2.205, 11.803], [-5.064, 0.025, 11.803], [-6.322, 2.213, 13.04], [-2.546, 0.033, 13.04], [-0.026, 0.029, 13.74], [-3.803, 2.21, 13.74], [-1.288, 2.208, 14.586], [-5.064, 0.028, 14.586], [-6.32, 2.209, 15.625], [-2.543, 0.028, 15.625], [-0.026, 0.029, 16.489], [-3.803, 2.209, 16.489], [-5.06, 0.028, 17.439], [-1.284, 2.209, 17.439], [-6.321, 2.21, 18.396], [-2.545, 0.029, 18.396], [-3.801, 2.209, 19.254], [-0.025, 0.029, 19.254]]}, "structure_relaxed_in_r2scan": {"lattice_angstrom": [[0.0, 4.361, 0.0], [-7.553, 0.0, 0.0], [-3.819, 0.734, 36.242]], "species": ["Ni", "Ni", "Sc", "Sc", "Ni", "Ni", "Sc", "Sc", "F", "F", "F", "F", "F", "F", "C", "C", "C", "C", "C", "C", "C", "C", "C", "C", "C", "C", "C", "C", "C", "C", "C", "C", "C", "C", "C", "C", "C", "C", "C", "C", "C", "C", "C", "C", "C", "C", "C", "C", "C", "C", "C", "C", "C", "C", "C", "C", "C", "C", "C", "C", "C", "C", "C", "C", "C", "C", "C", "C", "C", "C", "C", "C", "C", "C", "C", "C", "C", "C", "C", "C", "C", "C", "C", "C", "C", "C", "C", "C", "C", "C", "C", "C", "C", "C", "C", "C", "C", "C", "C", "C", "C", "C", "C", "C", "C", "C", "C", "C", "C", "C", "C", "C", "C", "C", "C", "C", "C", "C", "C", "C", "C", "C", "F", "F", "F", "F", "F", "F", "Sc", "Sc", "Ni", "Ni", "Sc", "Sc", "Ni", "Ni", "Sc", "Sc", "Ni", "Ni", "Sc", "Sc", "Ni", "Ni", "Sc", "Sc"], "cartesian_positions_angstrom": [[-5.028, 1.461, -15.39], [-1.251, 3.642, -15.392], [-2.513, 1.462, -14.587], [-6.29, 3.642, -14.583], [0.006, 1.461, -13.8], [-3.77, 3.643, -13.801], [-5.026, 1.465, -12.766], [-1.251, 3.644, -12.768], [-6.306, 0.722, -9.845], [-3.775, 0.709, -9.847], [-1.257, 0.723, -9.847], [-2.515, 2.908, -9.845], [-5.033, 2.904, -9.838], [-7.554, 2.902, -9.841], [-6.296, 0.724, -8.472], [-3.774, 0.726, -8.475], [-1.261, 0.719, -8.475], [-2.52, 2.905, -8.474], [-5.036, 2.903, -8.468], [0.001, 2.905, -8.468], [-0.004, 1.449, -7.978], [-2.515, 1.451, -7.975], [-1.26, 3.627, -7.976], [-3.777, 3.633, -7.975], [-6.294, 3.633, -7.971], [-5.035, 1.448, -7.976], [0.001, 1.449, -6.429], [-2.514, 1.451, -6.426], [-3.779, 3.634, -6.425], [-5.036, 1.452, -6.426], [-1.259, 3.635, -6.426], [-6.296, 3.632, -6.421], [-1.255, 2.181, -5.916], [-2.518, -0.003, -5.91], [-6.296, 2.177, -5.914], [-3.775, 2.178, -5.912], [-5.038, 4.36, -5.91], [-7.554, -0.002, -5.912], [-3.777, 2.177, -4.369], [-1.26, 2.181, -4.372], [-2.519, 4.36, -4.369], [-6.293, 2.179, -4.371], [-5.036, 4.358, -4.368], [-7.554, 4.36, -4.369], [-3.777, 0.725, -3.856], [-5.033, 2.905, -3.855], [-1.262, 0.727, -3.856], [-2.519, 2.908, -3.858], [-6.293, 0.725, -3.853], [-7.553, 2.904, -3.855], [-3.777, 0.727, -2.313], [-5.036, 2.907, -2.313], [-1.259, 0.727, -2.313], [-2.518, 2.907, -2.313], [-6.294, 0.727, -2.313], [-7.553, 2.907, -2.313], [-2.518, 1.454, -1.799], [-3.777, 3.634, -1.799], [0.0, 1.454, -1.799], [-1.259, 3.634, -1.799], [-5.036, 1.454, -1.799], [-6.294, 3.634, -1.799], [-2.518, 1.454, -0.257], [-3.777, 3.634, -0.257], [0.0, 1.454, -0.257], [-1.259, 3.634, -0.257], [-5.036, 1.454, -0.257], [-6.294, 3.634, -0.257], [-1.259, 2.18, 0.257], [-2.518, 4.361, 0.257], [-6.294, 2.18, 0.257], [0.0, 4.361, 0.257], [-3.777, 2.18, 0.257], [-5.036, 4.361, 0.257], [-1.259, 2.18, 1.799], [-2.518, 4.361, 1.799], [-6.294, 2.18, 1.799], [0.0, 4.361, 1.799], [-3.777, 2.18, 1.799], [-5.036, 4.361, 1.799], [0.0, 2.907, 2.313], [-1.259, 0.727, 2.313], [-5.036, 2.907, 2.313], [-6.294, 0.727, 2.313], [-2.518, 2.907, 2.313], [-3.777, 0.727, 2.313], [-0.002, 2.909, 3.855], [-1.257, 0.725, 3.856], [-5.037, 2.912, 3.858], [-6.296, 0.724, 3.855], [-2.519, 2.908, 3.86], [-3.778, 0.73, 3.856], [-7.552, 1.456, 4.368], [-3.778, 3.638, 4.372], [-5.039, 1.456, 4.369], [-2.516, 1.452, 4.373], [-6.298, 3.634, 4.372], [-1.259, 3.634, 4.371], [-3.78, 3.64, 5.917], [-5.039, 1.456, 5.915], [-6.298, 3.638, 5.914], [-2.516, 1.456, 5.918], [-7.556, 1.456, 5.912], [-1.261, 3.637, 5.914], [-1.258, 2.184, 6.429], [-3.777, 2.184, 6.421], [-5.04, 4.364, 6.425], [-0.002, 0.003, 6.427], [-2.52, 4.362, 6.43], [-6.297, 2.184, 6.424], [-3.776, 2.18, 7.975], [-1.261, 2.182, 7.98], [-5.042, -0.002, 7.976], [-0.0, 4.364, 7.978], [-2.519, 4.363, 7.983], [-6.3, 2.184, 7.977], [-1.259, 0.73, 8.477], [-2.519, 2.908, 8.477], [-5.036, 2.907, 8.468], [-6.295, 0.731, 8.471], [-0.005, 2.911, 8.471], [-3.785, 0.725, 8.468], [-1.266, 0.737, 9.859], [-2.533, 2.918, 9.859], [-5.042, 2.922, 9.85], [-0.001, 2.92, 9.848], [-6.302, 0.736, 9.851], [-3.773, 0.744, 9.85], [-1.284, 2.195, 12.438], [-5.071, 0.014, 12.438], [-6.324, 2.198, 13.503], [-2.546, 0.017, 13.502], [-0.028, 0.015, 14.281], [-3.803, 2.196, 14.276], [-1.289, 2.194, 15.082], [-5.065, 0.014, 15.082], [-6.322, 2.194, 16.131], [-2.547, 0.013, 16.13], [-0.037, 0.012, 17.047], [-3.813, 2.193, 17.044], [-5.068, 0.013, 17.966], [-1.291, 2.193, 17.964], [-6.323, 2.194, 18.886], [-2.546, 0.013, 18.887], [-3.813, 2.194, 19.803], [-0.038, 0.014, 19.802]]}}, {"contact_face": "(100)", "contact_strains_percent": [1.8, -2.0], "area_angstrom2": 49.4, "formula": "C162F18Ni20Sc25", "electron_barrier_eV": 1.37, "hole_barrier_eV": 3.93, "interface_energy_J_per_m2": -5.4, "k_mesh": [6, 2, 1], "largest_force_eV_per_angstrom": 0.345, "relaxation_settled": true, "thickest_mixed_layer_angstrom": 0.0, "contact_atoms": 45, "contact_atoms_over_3.6_angstrom_from_the_semiconductors": 45, "structure_from_the_learned_potential": {"lattice_angstrom": [[0.0, 4.361, 0.0], [-11.33, -2.18, 0.0], [-1.546, -2.197, 36.326]], "species": ["Sc", "Sc", "Sc", "Sc", "Sc", "Ni", "Ni", "Ni", "Ni", "Ni", "Sc", "Sc", "Sc", "Sc", "Sc", "F", "F", "F", "F", "F", "F", "F", "F", "F", "C", "C", "C", "C", "C", "C", "C", "C", "C", "C", "C", "C", "C", "C", "C", "C", "C", "C", "C", "C", "C", "C", "C", "C", "C", "C", "C", "C", "C", "C", "C", "C", "C", "C", "C", "C", "C", "C", "C", "C", "C", "C", "C", "C", "C", "C", "C", "C", "C", "C", "C", "C", "C", "C", "C", "C", "C", "C", "C", "C", "C", "C", "C", "C", "C", "C", "C", "C", "C", "C", "C", "C", "C", "C", "C", "C", "C", "C", "C", "C", "C", "C", "C", "C", "C", "C", "C", "C", "C", "C", "C", "C", "C", "C", "C", "C", "C", "C", "C", "C", "C", "C", "C", "C", "C", "C", "C", "C", "C", "C", "C", "C", "C", "C", "C", "C", "C", "C", "C", "C", "C", "C", "C", "C", "C", "C", "C", "C", "C", "C", "C", "C", "C", "C", "C", "C", "C", "C", "C", "C", "C", "C", "C", "C", "C", "C", "C", "C", "C", "C", "C", "C", "C", "C", "C", "C", "C", "C", "C", "C", "C", "C", "F", "F", "F", "F", "F", "F", "F", "F", "F", "Sc", "Sc", "Sc", "Sc", "Sc", "Ni", "Ni", "Ni", "Ni", "Ni", "Sc", "Sc", "Sc", "Sc", "Sc", "Ni", "Ni", "Ni", "Ni", "Ni", "Sc", "Sc", "Sc", "Sc", "Sc", "Ni", "Ni", "Ni", "Ni", "Ni"], "cartesian_positions_angstrom": [[-3.878, -0.363, -15.029], [-6.142, 1.825, -15.026], [-8.41, -0.362, -15.024], [-1.61, 1.826, -15.023], [-10.676, 1.822, -15.024], [-6.156, -0.336, -13.332], [-3.875, 1.794, -13.334], [-10.68, -0.362, -13.323], [-8.408, 1.801, -13.323], [-1.63, 4.023, -13.321], [-10.686, 1.823, -11.944], [-3.89, -0.377, -11.945], [-6.151, 1.843, -11.941], [-8.417, -0.372, -11.94], [-1.622, 1.841, -11.936], [-2.525, 2.92, -9.889], [-7.54, 2.906, -9.887], [-5.03, 2.902, -9.892], [-10.059, -1.434, -9.878], [-1.244, 0.701, -9.874], [-8.834, 0.745, -9.873], [-0.012, 2.896, -9.881], [-3.766, 0.765, -9.875], [-6.299, 0.706, -9.871], [-2.52, 2.909, -8.444], [-7.549, -1.453, -8.441], [-8.815, 0.727, -8.439], [-5.033, 2.907, -8.443], [-3.774, 0.73, -8.442], [-10.073, -1.452, -8.439], [-6.298, 0.728, -8.437], [-1.258, 0.728, -8.439], [-0.002, 2.909, -8.441], [-10.074, 1.455, -7.981], [-3.776, -0.723, -7.983], [-6.291, -0.727, -7.977], [-8.812, -0.729, -7.984], [-7.555, 1.456, -7.971], [-11.331, -0.726, -7.974], [-5.036, 1.453, -7.981], [-2.515, 1.455, -7.977], [-1.262, 3.634, -7.976], [-10.073, 1.454, -6.42], [-8.81, -0.725, -6.422], [-7.555, 1.457, -6.411], [0.004, 1.455, -6.414], [-6.295, -0.728, -6.416], [-5.034, 1.451, -6.419], [-3.775, -0.728, -6.419], [-2.518, 1.456, -6.416], [-1.258, 3.633, -6.416], [-8.815, 2.184, -5.91], [-5.034, -0.004, -5.909], [-10.068, 0.002, -5.908], [-2.518, -0.001, -5.911], [-7.552, 0.0, -5.907], [-3.778, 2.179, -5.906], [-6.29, 2.179, -5.906], [-0.0, 0.001, -5.906], [-1.258, 2.18, -5.908], [-7.553, 0.005, -4.364], [-2.52, -0.0, -4.367], [-6.298, 2.181, -4.363], [-3.774, 2.181, -4.362], [-8.81, 2.18, -4.365], [-10.073, -0.0, -4.364], [-1.257, 2.179, -4.366], [-0.0, 0.002, -4.362], [-5.033, -0.003, -4.364], [-5.035, 2.903, -3.855], [-2.512, 2.909, -3.856], [-3.776, 0.726, -3.854], [-0.0, 2.908, -3.852], [-1.26, 0.725, -3.855], [-8.814, 0.726, -3.855], [-10.067, -1.455, -3.853], [-6.29, 0.728, -3.854], [-7.555, 2.912, -3.855], [-5.036, 2.907, -2.313], [-2.518, 2.907, -2.313], [-3.777, 0.727, -2.313], [0.0, 2.907, -2.313], [-1.259, 0.727, -2.313], [-8.812, 0.727, -2.313], [-10.071, -1.454, -2.313], [-6.294, 0.727, -2.313], [-7.553, 2.907, -2.313], [-3.777, -0.727, -1.799], [-1.259, 3.634, -1.799], [-2.518, 1.454, -1.799], [-10.071, 1.454, -1.799], [0.0, 1.454, -1.799], [-7.553, 1.454, -1.799], [-8.812, -0.727, -1.799], [-5.036, 1.454, -1.799], [-6.294, -0.727, -1.799], [-3.777, -0.727, -0.257], [-1.259, 3.634, -0.257], [-2.518, 1.454, -0.257], [-10.071, 1.454, -0.257], [0.0, 1.454, -0.257], [-7.553, 1.454, -0.257], [-8.812, -0.727, -0.257], [-5.036, 1.454, -0.257], [-6.294, -0.727, -0.257], [-2.518, 0.0, 0.257], [0.0, 0.0, 0.257], [-1.259, 2.18, 0.257], [-8.812, 2.18, 0.257], [-10.071, 0.0, 0.257], [-6.294, 2.18, 0.257], [-7.553, 0.0, 0.257], [-3.777, 2.18, 0.257], [-5.036, 0.0, 0.257], [-2.518, 0.0, 1.799], [0.0, 0.0, 1.799], [-1.259, 2.18, 1.799], [-8.812, 2.18, 1.799], [-10.071, 0.0, 1.799], [-6.294, 2.18, 1.799], [-7.553, 0.0, 1.799], [-3.777, 2.18, 1.799], [-5.036, 0.0, 1.799], [-1.259, 0.727, 2.313], [-10.071, -1.454, 2.313], [0.0, 2.907, 2.313], [-7.553, -1.454, 2.313], [-8.812, 0.727, 2.313], [-5.036, 2.907, 2.313], [-6.294, 0.727, 2.313], [-2.518, 2.907, 2.313], [-3.777, 0.727, 2.313], [-1.259, 0.723, 3.853], [-10.072, -1.458, 3.855], [-0.0, 2.907, 3.855], [-7.555, -1.454, 3.854], [-8.811, 0.727, 3.852], [-5.032, 2.907, 3.856], [-6.296, 0.724, 3.854], [-2.518, 2.905, 3.854], [-3.78, 0.73, 3.852], [-5.04, 1.453, 4.362], [-2.515, 1.451, 4.364], [-11.33, -0.726, 4.364], [-7.552, 1.454, 4.364], [-1.262, 3.63, 4.364], [-3.774, -0.723, 4.364], [-6.294, -0.73, 4.362], [-8.814, -0.728, 4.36], [-10.07, 1.45, 4.362], [-1.26, 3.633, 5.908], [-6.296, -0.728, 5.908], [-5.038, 1.453, 5.906], [-3.777, 3.635, 5.908], [-11.333, -0.728, 5.907], [-7.557, 1.45, 5.91], [-2.522, 1.454, 5.909], [-10.071, 1.455, 5.907], [-8.814, -0.727, 5.907], [-11.33, 2.18, 6.417], [-5.037, -0.001, 6.416], [-3.779, 2.181, 6.418], [-2.52, 0.0, 6.416], [-10.074, 0.0, 6.412], [-1.258, 2.179, 6.417], [-6.298, 2.178, 6.416], [-7.555, -0.003, 6.42], [-8.813, 2.182, 6.418], [-3.776, 2.183, 7.977], [-5.036, -0.001, 7.976], [-10.072, 0.002, 7.975], [-11.331, -2.178, 7.978], [-2.52, 0.001, 7.975], [-1.26, 2.184, 7.979], [-6.297, 2.179, 7.975], [-8.811, 2.182, 7.977], [-7.554, 0.005, 7.983], [-11.331, 0.729, 8.441], [-3.779, 0.728, 8.439], [-1.264, 0.731, 8.438], [-2.516, 2.911, 8.439], [-7.552, 2.911, 8.436], [-8.814, 0.729, 8.442], [-5.036, 2.905, 8.437], [-10.072, -1.453, 8.438], [-6.294, 0.728, 8.443], [-1.268, 0.704, 9.873], [-7.543, 2.888, 9.869], [-2.506, 2.894, 9.876], [-10.078, -1.43, 9.87], [-3.793, 0.754, 9.88], [-5.01, 2.927, 9.872], [-11.32, 0.743, 9.886], [-8.814, 0.723, 9.891], [-6.297, 0.716, 9.889], [-0.886, 1.826, 11.94], [-3.156, -0.367, 11.944], [-5.423, 1.796, 11.94], [-7.69, -0.348, 11.945], [-9.951, 1.792, 11.942], [-5.432, -0.393, 13.318], [-3.153, 1.812, 13.32], [-0.885, 4.007, 13.32], [-9.957, -0.396, 13.327], [-7.683, 1.834, 13.332], [-3.156, -0.373, 15.026], [-5.421, 1.803, 15.025], [-0.89, 1.809, 15.026], [-9.954, 1.803, 15.028], [-7.689, -0.37, 15.029], [-7.691, 1.812, 16.588], [-5.424, -0.38, 16.587], [-0.893, 3.99, 16.587], [-9.957, -0.379, 16.588], [-3.159, 1.808, 16.586], [-7.691, -0.372, 18.166], [-5.425, 1.804, 18.163], [-0.893, 1.807, 18.165], [-9.957, 1.804, 18.166], [-3.159, -0.373, 18.165], [-7.692, 1.81, 19.744], [-5.425, -0.381, 19.744], [-0.894, 3.986, 19.746], [-9.958, -0.38, 19.746], [-3.16, 1.81, 19.745]]}, "structure_relaxed_in_r2scan": {"lattice_angstrom": [[0.0, 4.361, 0.0], [-11.33, -2.18, 0.0], [-1.575, -2.161, 37.139]], "species": ["Sc", "Sc", "Sc", "Sc", "Sc", "Ni", "Ni", "Ni", "Ni", "Ni", "Sc", "Sc", "Sc", "Sc", "Sc", "F", "F", "F", "F", "F", "F", "F", "F", "F", "C", "C", "C", "C", "C", "C", "C", "C", "C", "C", "C", "C", "C", "C", "C", "C", "C", "C", "C", "C", "C", "C", "C", "C", "C", "C", "C", "C", "C", "C", "C", "C", "C", "C", "C", "C", "C", "C", "C", "C", "C", "C", "C", "C", "C", "C", "C", "C", "C", "C", "C", "C", "C", "C", "C", "C", "C", "C", "C", "C", "C", "C", "C", "C", "C", "C", "C", "C", "C", "C", "C", "C", "C", "C", "C", "C", "C", "C", "C", "C", "C", "C", "C", "C", "C", "C", "C", "C", "C", "C", "C", "C", "C", "C", "C", "C", "C", "C", "C", "C", "C", "C", "C", "C", "C", "C", "C", "C", "C", "C", "C", "C", "C", "C", "C", "C", "C", "C", "C", "C", "C", "C", "C", "C", "C", "C", "C", "C", "C", "C", "C", "C", "C", "C", "C", "C", "C", "C", "C", "C", "C", "C", "C", "C", "C", "C", "C", "C", "C", "C", "C", "C", "C", "C", "C", "C", "C", "C", "C", "C", "C", "C", "F", "F", "F", "F", "F", "F", "F", "F", "F", "Sc", "Sc", "Sc", "Sc", "Sc", "Ni", "Ni", "Ni", "Ni", "Ni", "Sc", "Sc", "Sc", "Sc", "Sc", "Ni", "Ni", "Ni", "Ni", "Ni", "Sc", "Sc", "Sc", "Sc", "Sc", "Ni", "Ni", "Ni", "Ni", "Ni"], "cartesian_positions_angstrom": [[-3.85, -0.415, -15.398], [-6.122, 1.797, -15.512], [-8.426, -0.39, -15.437], [-1.531, 1.775, -15.397], [-10.636, 1.783, -15.423], [-6.284, -0.351, -13.975], [-3.641, 1.71, -13.77], [-10.587, -0.401, -13.623], [-8.339, 1.788, -13.676], [-1.554, 3.953, -13.68], [-10.592, 1.778, -12.32], [-3.812, -0.464, -12.319], [-5.994, 1.817, -12.498], [-8.323, -0.396, -12.299], [-1.515, 1.765, -12.28], [-2.541, 2.92, -9.87], [-7.55, 2.916, -9.867], [-5.188, 3.038, -11.161], [-10.077, -1.444, -9.863], [-1.266, 0.723, -9.871], [-8.815, 0.727, -9.87], [0.003, 2.925, -9.869], [-3.785, 0.738, -9.87], [-6.286, 0.74, -9.862], [-2.552, 2.913, -8.464], [-7.535, -1.447, -8.464], [-8.807, 0.725, -8.464], [-5.041, 2.913, -8.469], [-3.798, 0.727, -8.473], [-10.068, -1.449, -8.46], [-6.276, 0.733, -8.471], [-1.268, 0.735, -8.461], [-0.004, 2.915, -8.46], [-10.066, 1.462, -7.986], [-3.826, -0.737, -7.984], [-6.259, -0.735, -7.992], [-8.805, -0.726, -7.981], [-7.543, 1.456, -7.987], [-11.331, -0.721, -7.982], [-5.035, 1.498, -7.985], [-2.533, 1.455, -7.98], [-1.275, 3.635, -7.99], [-10.069, 1.459, -6.43], [-8.808, -0.723, -6.422], [-7.549, 1.458, -6.424], [-0.001, 1.458, -6.421], [-6.302, -0.721, -6.419], [-5.039, 1.447, -6.417], [-3.781, -0.723, -6.414], [-2.529, 1.456, -6.416], [-1.271, 3.637, -6.426], [-8.809, 2.183, -5.914], [-5.041, 0.006, -5.9], [-10.068, 0.004, -5.916], [-2.527, 0.001, -5.904], [-7.553, 0.006, -5.906], [-3.784, 2.183, -5.905], [-6.294, 2.186, -5.907], [-0.005, -0.002, -5.919], [-1.264, 2.181, -5.914], [-7.556, -0.001, -4.368], [-2.518, 0.002, -4.366], [-6.297, 2.183, -4.364], [-3.778, 2.182, -4.365], [-8.811, 2.179, -4.369], [-10.07, -0.002, -4.367], [-1.256, 2.182, -4.365], [-0.002, 0.002, -4.37], [-5.042, -0.002, -4.363], [-5.037, 2.909, -3.852], [-2.517, 2.909, -3.852], [-3.78, 0.727, -3.856], [0.004, 2.909, -3.855], [-1.261, 0.726, -3.853], [-8.81, 0.726, -3.854], [-10.07, -1.457, -3.856], [-6.3, 0.729, -3.855], [-7.556, 2.909, -3.851], [-5.036, 2.907, -2.313], [-2.518, 2.907, -2.313], [-3.777, 0.727, -2.313], [0.0, 2.907, -2.313], [-1.259, 0.727, -2.313], [-8.812, 0.727, -2.313], [-10.071, -1.454, -2.313], [-6.294, 0.727, -2.313], [-7.553, 2.907, -2.313], [-3.777, -0.727, -1.799], [-1.259, 3.634, -1.799], [-2.518, 1.454, -1.799], [-10.071, 1.454, -1.799], [0.0, 1.454, -1.799], [-7.553, 1.454, -1.799], [-8.812, -0.727, -1.799], [-5.036, 1.454, -1.799], [-6.294, -0.727, -1.799], [-3.777, -0.727, -0.257], [-1.259, 3.634, -0.257], [-2.518, 1.454, -0.257], [-10.071, 1.454, -0.257], [0.0, 1.454, -0.257], [-7.553, 1.454, -0.257], [-8.812, -0.727, -0.257], [-5.036, 1.454, -0.257], [-6.294, -0.727, -0.257], [-2.518, 0.0, 0.257], [0.0, 0.0, 0.257], [-1.259, 2.18, 0.257], [-8.812, 2.18, 0.257], [-10.071, 0.0, 0.257], [-6.294, 2.18, 0.257], [-7.553, 0.0, 0.257], [-3.777, 2.18, 0.257], [-5.036, 0.0, 0.257], [-2.518, 0.0, 1.799], [0.0, 0.0, 1.799], [-1.259, 2.18, 1.799], [-8.812, 2.18, 1.799], [-10.071, 0.0, 1.799], [-6.294, 2.18, 1.799], [-7.553, 0.0, 1.799], [-3.777, 2.18, 1.799], [-5.036, 0.0, 1.799], [-1.259, 0.727, 2.313], [-10.071, -1.454, 2.313], [0.0, 2.907, 2.313], [-7.553, -1.454, 2.313], [-8.812, 0.727, 2.313], [-5.036, 2.907, 2.313], [-6.294, 0.727, 2.313], [-2.518, 2.907, 2.313], [-3.777, 0.727, 2.313], [-1.258, 0.726, 3.854], [-10.069, -1.455, 3.852], [0.002, 2.908, 3.854], [-7.553, -1.454, 3.853], [-8.81, 0.728, 3.854], [-5.036, 2.905, 3.852], [-6.294, 0.725, 3.855], [-2.518, 2.908, 3.857], [-3.776, 0.725, 3.856], [-5.035, 1.452, 4.368], [-2.518, 1.453, 4.368], [-11.329, -0.728, 4.363], [-7.551, 1.456, 4.369], [-1.257, 3.632, 4.367], [-3.778, -0.729, 4.369], [-6.291, -0.73, 4.362], [-8.811, -0.724, 4.363], [-10.069, 1.454, 4.367], [-1.252, 3.633, 5.915], [-6.295, -0.726, 5.903], [-5.038, 1.454, 5.916], [-3.776, 3.633, 5.916], [-11.322, -0.726, 5.905], [-7.554, 1.454, 5.913], [-2.514, 1.453, 5.915], [-10.063, 1.452, 5.912], [-8.809, -0.726, 5.901], [-11.321, 2.181, 6.421], [-5.038, -0.001, 6.42], [-3.775, 2.178, 6.425], [-2.514, -0.002, 6.42], [-10.071, -0.005, 6.421], [-1.251, 2.178, 6.421], [-6.298, 2.185, 6.423], [-7.545, -0.004, 6.418], [-8.809, 2.194, 6.423], [-3.778, 2.18, 7.982], [-5.042, 0.002, 7.981], [-10.026, 0.016, 7.988], [-11.314, -2.175, 7.986], [-2.516, -0.005, 7.977], [-1.243, 2.18, 7.982], [-6.305, 2.185, 7.984], [-8.809, 2.146, 7.988], [-7.592, 0.02, 7.984], [-11.301, 0.725, 8.462], [-3.777, 0.723, 8.459], [-1.251, 0.726, 8.459], [-2.51, 2.903, 8.458], [-7.571, 2.921, 8.465], [-8.81, 0.73, 8.461], [-5.043, 2.907, 8.461], [-10.046, -1.448, 8.469], [-6.315, 0.728, 8.462], [-1.273, 0.728, 9.868], [-7.563, 2.923, 9.862], [-2.521, 2.888, 9.865], [-10.048, -1.453, 9.869], [-3.759, 0.742, 9.867], [-5.017, 2.912, 9.867], [-11.315, 0.727, 9.868], [-8.704, 0.814, 11.121], [-6.304, 0.719, 9.863], [-0.931, 1.788, 12.258], [-3.196, -0.383, 12.293], [-5.46, 1.804, 12.276], [-7.79, -0.341, 12.445], [-9.961, 1.738, 12.347], [-5.459, -0.381, 13.651], [-3.188, 1.799, 13.598], [-0.918, 3.978, 13.66], [-10.143, -0.45, 13.792], [-7.524, 1.85, 13.917], [-3.167, -0.381, 15.394], [-5.379, 1.802, 15.405], [-0.941, 1.798, 15.373], [-9.953, 1.783, 15.402], [-7.685, -0.365, 15.465], [-7.652, 1.817, 16.984], [-5.397, -0.382, 16.994], [-0.908, 3.981, 16.937], [-10.006, -0.392, 16.928], [-3.16, 1.799, 16.974], [-7.684, -0.373, 18.548], [-5.401, 1.799, 18.582], [-0.906, 1.8, 18.541], [-9.97, 1.801, 18.536], [-3.146, -0.382, 18.569], [-7.707, 1.811, 20.118], [-5.373, -0.39, 20.186], [-0.893, 3.981, 20.129], [-9.984, -0.372, 20.101], [-3.142, 1.794, 20.18]]}}, {"contact_face": "(110)", "contact_strains_percent": [0.0, -2.0], "area_angstrom2": 54.9, "formula": "C180F20Ni24Sc24", "electron_barrier_eV": 0.18, "hole_barrier_eV": 5.12, "interface_energy_J_per_m2": -4.36, "k_mesh": [6, 2, 1], "largest_force_eV_per_angstrom": 0.085, "relaxation_settled": true, "thickest_mixed_layer_angstrom": 0.0, "contact_atoms": 48, "contact_atoms_over_3.6_angstrom_from_the_semiconductors": 48, "structure_from_the_learned_potential": {"lattice_angstrom": [[0.0, 4.361, 0.0], [-12.589, 0.0, 0.0], [-3.8, 2.19, 35.68]], "species": ["Sc", "Sc", "Sc", "Sc", "Ni", "Ni", "Ni", "Ni", "Ni", "Ni", "Ni", "Ni", "Sc", "Sc", "Sc", "Sc", "F", "F", "F", "F", "F", "F", "F", "F", "F", "F", "C", "C", "C", "C", "C", "C", "C", "C", "C", "C", "C", "C", "C", "C", "C", "C", "C", "C", "C", "C", "C", "C", "C", "C", "C", "C", "C", "C", "C", "C", "C", "C", "C", "C", "C", "C", "C", "C", "C", "C", "C", "C", "C", "C", "C", "C", "C", "C", "C", "C", "C", "C", "C", "C", "C", "C", "C", "C", "C", "C", "C", "C", "C", "C", "C", "C", "C", "C", "C", "C", "C", "C", "C", "C", "C", "C", "C", "C", "C", "C", "C", "C", "C", "C", "C", "C", "C", "C", "C", "C", "C", "C", "C", "C", "C", "C", "C", "C", "C", "C", "C", "C", "C", "C", "C", "C", "C", "C", "C", "C", "C", "C", "C", "C", "C", "C", "C", "C", "C", "C", "C", "C", "C", "C", "C", "C", "C", "C", "C", "C", "C", "C", "C", "C", "C", "C", "C", "C", "C", "C", "C", "C", "C", "C", "C", "C", "C", "C", "C", "C", "C", "C", "C", "C", "C", "C", "C", "C", "C", "C", "C", "C", "C", "C", "C", "C", "C", "C", "C", "C", "C", "C", "C", "C", "C", "C", "C", "C", "C", "C", "F", "F", "F", "F", "F", "F", "F", "F", "F", "F", "Sc", "Sc", "Sc", "Sc", "Ni", "Ni", "Ni", "Ni", "Ni", "Ni", "Ni", "Ni", "Sc", "Sc", "Sc", "Sc", "Ni", "Ni", "Ni", "Ni", "Sc", "Sc", "Sc", "Sc", "Ni", "Ni", "Ni", "Ni", "Sc", "Sc", "Sc", "Sc"], "cartesian_positions_angstrom": [[-2.505, 4.078, -14.531], [-11.941, 4.085, -14.519], [-5.657, 4.084, -14.519], [-8.799, 4.094, -14.523], [-0.929, 1.899, -14.201], [-4.079, 1.898, -14.2], [-10.368, 1.913, -14.188], [-7.229, 1.912, -14.188], [-0.939, 4.074, -12.61], [-4.07, 4.072, -12.609], [-10.357, 4.103, -12.598], [-7.242, 4.102, -12.598], [-2.502, 1.876, -11.992], [-11.941, 1.901, -11.985], [-5.652, 1.898, -11.986], [-8.798, 1.936, -11.959], [-10.077, 2.901, -9.867], [-7.543, 2.896, -9.871], [-5.02, 2.927, -9.855], [-8.816, 0.708, -9.854], [-1.254, 0.737, -9.862], [-0.006, 2.927, -9.856], [-3.767, 0.73, -9.861], [-6.282, 0.723, -9.865], [-11.317, 0.723, -9.863], [-2.519, 2.929, -9.862], [-1.258, 0.739, -8.449], [-8.81, 0.729, -8.441], [-5.037, 2.916, -8.445], [-10.07, 2.91, -8.449], [-11.331, 0.739, -8.446], [-6.295, 0.734, -8.448], [-3.777, 0.741, -8.448], [-7.556, 2.908, -8.454], [0.001, 2.918, -8.44], [-2.522, 2.918, -8.446], [-8.811, 3.637, -7.978], [-11.325, 3.64, -7.971], [-6.302, 3.64, -7.976], [-3.778, 3.646, -7.969], [-7.555, 1.458, -7.972], [-2.516, 1.464, -7.968], [-5.033, 1.464, -7.974], [-1.261, 3.646, -7.971], [-10.068, 1.46, -7.968], [-12.592, 1.465, -7.969], [-8.81, 3.635, -6.423], [-11.325, 3.632, -6.416], [-3.775, 3.634, -6.413], [-2.515, 1.459, -6.412], [-5.032, 1.458, -6.419], [-7.55, 1.457, -6.42], [-6.294, 3.638, -6.422], [-1.262, 3.635, -6.418], [-10.069, 1.458, -6.413], [-12.59, 1.459, -6.415], [-3.775, 2.183, -5.904], [-10.066, 4.362, -5.906], [-7.55, 0.005, -5.911], [-6.292, 2.184, -5.909], [-12.585, 0.0, -5.905], [-1.26, 2.184, -5.903], [-8.808, 2.183, -5.906], [-5.039, 0.0, -5.911], [-2.516, 0.007, -5.905], [-11.327, 2.18, -5.906], [-3.775, 2.186, -4.363], [-12.586, 0.004, -4.36], [-8.812, 2.183, -4.361], [-6.289, 2.186, -4.368], [-1.255, 2.181, -4.36], [-7.553, 4.364, -4.366], [-10.069, 0.005, -4.361], [-5.036, 0.005, -4.366], [-2.516, 0.002, -4.359], [-11.327, 2.184, -4.366], [-3.775, 0.731, -3.85], [-5.033, 2.908, -3.855], [-1.256, 0.728, -3.853], [-2.515, 2.908, -3.853], [-11.33, 0.732, -3.852], [0.003, 2.908, -3.855], [-8.811, 0.729, -3.852], [-10.072, 2.911, -3.853], [-6.296, 0.734, -3.852], [-7.55, 2.911, -3.854], [-3.777, 0.727, -2.313], [-5.036, 2.907, -2.313], [-1.259, 0.727, -2.313], [-2.518, 2.907, -2.313], [-11.33, 0.727, -2.313], [0.0, 2.907, -2.313], [-8.812, 0.727, -2.313], [-10.071, 2.907, -2.313], [-6.294, 0.727, -2.313], [-7.553, 2.907, -2.313], [-2.518, 1.454, -1.799], [-3.777, 3.634, -1.799], [0.0, 1.454, -1.799], [-1.259, 3.634, -1.799], [-10.071, 1.454, -1.799], [-11.33, 3.634, -1.799], [-7.553, 1.454, -1.799], [-8.812, 3.634, -1.799], [-5.036, 1.454, -1.799], [-6.294, 3.634, -1.799], [-2.518, 1.454, -0.257], [-3.777, 3.634, -0.257], [0.0, 1.454, -0.257], [-1.259, 3.634, -0.257], [-10.071, 1.454, -0.257], [-11.33, 3.634, -0.257], [-7.553, 1.454, -0.257], [-8.812, 3.634, -0.257], [-5.036, 1.454, -0.257], [-6.294, 3.634, -0.257], [-1.259, 2.18, 0.257], [-2.518, 4.361, 0.257], [-11.33, 2.18, 0.257], [0.0, 4.361, 0.257], [-8.812, 2.18, 0.257], [-10.071, 4.361, 0.257], [-6.294, 2.18, 0.257], [-7.553, 4.361, 0.257], [-3.777, 2.18, 0.257], [-5.036, 4.361, 0.257], [-1.259, 2.18, 1.799], [-2.518, 4.361, 1.799], [-11.33, 2.18, 1.799], [0.0, 4.361, 1.799], [-8.812, 2.18, 1.799], [-10.071, 4.361, 1.799], [-6.294, 2.18, 1.799], [-7.553, 4.361, 1.799], [-3.777, 2.18, 1.799], [-5.036, 4.361, 1.799], [0.0, 2.907, 2.313], [-1.259, 0.727, 2.313], [-10.071, 2.907, 2.313], [-11.33, 0.727, 2.313], [-7.553, 2.907, 2.313], [-8.812, 0.727, 2.313], [-5.036, 2.907, 2.313], [-6.294, 0.727, 2.313], [-2.518, 2.907, 2.313], [-3.777, 0.727, 2.313], [-0.0, 2.907, 3.852], [-1.258, 0.724, 3.853], [-10.067, 2.91, 3.853], [-11.33, 0.727, 3.852], [-7.55, 2.91, 3.853], [-8.811, 0.73, 3.852], [-5.034, 2.907, 3.853], [-6.293, 0.733, 3.853], [-2.52, 2.906, 3.852], [-3.772, 0.727, 3.853], [-6.293, 3.636, 4.362], [-8.807, 3.636, 4.365], [-11.329, 3.635, 4.364], [-5.029, 1.453, 4.364], [-7.553, 1.459, 4.364], [-0.0, 1.453, 4.365], [-1.262, 3.632, 4.362], [-10.074, 1.455, 4.362], [-2.514, 1.454, 4.362], [-3.776, 3.635, 4.36], [-8.809, 3.634, 5.911], [-6.293, 3.636, 5.909], [-0.004, 1.457, 5.906], [-1.258, 3.634, 5.904], [-11.329, 3.639, 5.906], [-2.519, 1.455, 5.904], [-5.033, 1.454, 5.908], [-10.072, 1.455, 5.906], [-7.552, 1.452, 5.907], [-3.775, 3.637, 5.904], [-3.776, 2.183, 6.416], [-11.331, 2.184, 6.414], [-12.589, 4.364, 6.413], [-1.262, 2.182, 6.418], [-6.293, 2.18, 6.414], [-8.809, 2.178, 6.419], [-5.033, 4.359, 6.415], [-10.068, 4.361, 6.414], [-2.516, 0.002, 6.412], [-7.55, 4.362, 6.421], [-11.325, 2.178, 7.967], [-12.586, 4.362, 7.967], [-3.776, 2.182, 7.968], [-1.26, 2.179, 7.97], [-8.808, 2.179, 7.972], [-5.031, 4.36, 7.97], [-6.289, 2.18, 7.97], [-2.515, 4.362, 7.966], [-10.069, 4.36, 7.964], [-7.549, -0.004, 7.973], [-2.52, 2.908, 8.444], [-3.772, 0.73, 8.442], [-12.586, 2.905, 8.443], [-10.066, 2.908, 8.437], [-11.326, 0.726, 8.446], [-1.259, 0.727, 8.443], [-7.549, 2.902, 8.448], [-6.289, 0.726, 8.447], [-5.033, 2.903, 8.445], [-8.813, 0.726, 8.438], [-3.768, 0.722, 9.858], [-12.594, 2.932, 9.861], [-11.319, 0.74, 9.861], [-2.509, 2.927, 9.862], [-1.256, 0.732, 9.856], [-6.279, 0.713, 9.864], [-10.077, 2.936, 9.854], [-8.804, 0.72, 9.853], [-7.553, 2.893, 9.869], [-5.028, 2.9, 9.863], [-6.291, 1.94, 11.972], [-9.436, 1.904, 11.991], [-3.148, 1.901, 11.996], [-12.586, 1.881, 11.998], [-7.848, 4.108, 12.605], [-4.736, 4.107, 12.606], [-11.018, 4.083, 12.616], [-1.566, 4.082, 12.617], [-7.86, 1.918, 14.195], [-4.722, 1.917, 14.196], [-1.572, 1.904, 14.206], [-11.01, 1.905, 14.205], [-9.434, 4.093, 14.525], [-3.15, 4.092, 14.526], [-6.292, 4.101, 14.532], [-12.586, 4.086, 14.536], [-7.872, 4.099, 16.881], [-11.015, 4.097, 16.878], [-1.579, 4.097, 16.878], [-4.722, 4.098, 16.881], [-9.444, 1.916, 16.661], [-12.592, 1.914, 16.666], [-3.151, 1.915, 16.661], [-6.298, 1.918, 16.663], [-7.873, 1.914, 18.811], [-11.016, 1.916, 18.808], [-1.576, 1.916, 18.808], [-4.719, 1.914, 18.812], [-9.442, 4.095, 19.026], [-12.588, 4.098, 19.024], [-3.145, 4.095, 19.026], [-6.294, 4.093, 19.02]]}, "structure_relaxed_in_r2scan": {"lattice_angstrom": [[0.0, 4.361, 0.0], [-12.589, 0.0, 0.0], [-3.806, 2.212, 37.791]], "species": ["Sc", "Sc", "Sc", "Sc", "Ni", "Ni", "Ni", "Ni", "Ni", "Ni", "Ni", "Ni", "Sc", "Sc", "Sc", "Sc", "F", "F", "F", "F", "F", "F", "F", "F", "F", "F", "C", "C", "C", "C", "C", "C", "C", "C", "C", "C", "C", "C", "C", "C", "C", "C", "C", "C", "C", "C", "C", "C", "C", "C", "C", "C", "C", "C", "C", "C", "C", "C", "C", "C", "C", "C", "C", "C", "C", "C", "C", "C", "C", "C", "C", "C", "C", "C", "C", "C", "C", "C", "C", "C", "C", "C", "C", "C", "C", "C", "C", "C", "C", "C", "C", "C", "C", "C", "C", "C", "C", "C", "C", "C", "C", "C", "C", "C", "C", "C", "C", "C", "C", "C", "C", "C", "C", "C", "C", "C", "C", "C", "C", "C", "C", "C", "C", "C", "C", "C", "C", "C", "C", "C", "C", "C", "C", "C", "C", "C", "C", "C", "C", "C", "C", "C", "C", "C", "C", "C", "C", "C", "C", "C", "C", "C", "C", "C", "C", "C", "C", "C", "C", "C", "C", "C", "C", "C", "C", "C", "C", "C", "C", "C", "C", "C", "C", "C", "C", "C", "C", "C", "C", "C", "C", "C", "C", "C", "C", "C", "C", "C", "C", "C", "C", "C", "C", "C", "C", "C", "C", "C", "C", "C", "C", "C", "C", "C", "C", "C", "F", "F", "F", "F", "F", "F", "F", "F", "F", "F", "Sc", "Sc", "Sc", "Sc", "Ni", "Ni", "Ni", "Ni", "Ni", "Ni", "Ni", "Ni", "Sc", "Sc", "Sc", "Sc", "Ni", "Ni", "Ni", "Ni", "Sc", "Sc", "Sc", "Sc", "Ni", "Ni", "Ni", "Ni", "Sc", "Sc", "Sc", "Sc"], "cartesian_positions_angstrom": [[-2.499, 4.097, -15.739], [-11.942, 4.096, -15.74], [-5.645, 4.097, -15.74], [-8.794, 4.096, -15.743], [-0.927, 1.916, -15.599], [-4.072, 1.917, -15.599], [-10.368, 1.915, -15.605], [-7.218, 1.916, -15.606], [-0.928, 4.098, -13.734], [-4.071, 4.1, -13.733], [-10.365, 4.094, -13.738], [-7.222, 4.096, -13.737], [-2.499, 1.917, -13.394], [-11.94, 1.914, -13.4], [-5.647, 1.918, -13.401], [-8.793, 1.914, -13.404], [-10.074, 2.905, -9.835], [-7.549, 2.909, -9.833], [-5.034, 2.909, -9.836], [-8.81, 0.72, -9.835], [-1.255, 0.73, -9.834], [-0.007, 2.908, -9.836], [-3.775, 0.724, -9.835], [-6.292, 0.725, -9.833], [-11.326, 0.722, -9.836], [-2.515, 2.909, -9.834], [-1.259, 0.728, -8.47], [-8.812, 0.726, -8.472], [-5.035, 2.908, -8.472], [-10.072, 2.908, -8.471], [-11.329, 0.727, -8.473], [-6.294, 0.727, -8.471], [-3.777, 0.727, -8.472], [-7.553, 2.908, -8.47], [-0.0, 2.908, -8.473], [-2.518, 2.906, -8.47], [-8.813, 3.634, -7.969], [-11.331, 3.635, -7.97], [-6.294, 3.634, -7.97], [-3.776, 3.634, -7.97], [-7.554, 1.453, -7.969], [-2.518, 1.453, -7.97], [-5.035, 1.454, -7.971], [-1.259, 3.635, -7.97], [-10.07, 1.454, -7.971], [-12.588, 1.454, -7.971], [-8.812, 3.634, -6.423], [-11.331, 3.634, -6.422], [-3.776, 3.634, -6.424], [-2.518, 1.453, -6.423], [-5.035, 1.453, -6.424], [-7.553, 1.454, -6.421], [-6.293, 3.633, -6.422], [-1.259, 3.634, -6.422], [-10.071, 1.454, -6.424], [-12.589, 1.453, -6.424], [-3.777, 2.181, -5.911], [-10.071, 4.361, -5.908], [-7.552, -0.0, -5.909], [-6.293, 2.179, -5.909], [-12.589, 0.0, -5.91], [-1.259, 2.18, -5.909], [-8.812, 2.18, -5.909], [-5.034, 0.0, -5.909], [-2.518, -0.0, -5.909], [-11.33, 2.18, -5.909], [-3.777, 2.181, -4.369], [-12.588, -0.0, -4.369], [-8.812, 2.18, -4.367], [-6.293, 2.18, -4.368], [-1.26, 2.18, -4.367], [-7.554, 4.361, -4.368], [-10.071, 0.0, -4.367], [-5.036, 0.0, -4.368], [-2.518, -0.0, -4.368], [-11.331, 2.18, -4.368], [-3.777, 0.728, -3.855], [-5.035, 2.908, -3.854], [-1.259, 0.727, -3.854], [-2.518, 2.907, -3.854], [-11.329, 0.727, -3.853], [-0.001, 2.906, -3.854], [-8.812, 0.726, -3.854], [-10.071, 2.907, -3.855], [-6.295, 0.726, -3.854], [-7.553, 2.908, -3.854], [-3.777, 0.727, -2.313], [-5.036, 2.907, -2.313], [-1.259, 0.727, -2.313], [-2.518, 2.907, -2.313], [-11.33, 0.727, -2.313], [0.0, 2.907, -2.313], [-8.812, 0.727, -2.313], [-10.071, 2.907, -2.313], [-6.294, 0.727, -2.313], [-7.553, 2.907, -2.313], [-2.518, 1.454, -1.799], [-3.777, 3.634, -1.799], [0.0, 1.454, -1.799], [-1.259, 3.634, -1.799], [-10.071, 1.454, -1.799], [-11.33, 3.634, -1.799], [-7.553, 1.454, -1.799], [-8.812, 3.634, -1.799], [-5.036, 1.454, -1.799], [-6.294, 3.634, -1.799], [-2.518, 1.454, -0.257], [-3.777, 3.634, -0.257], [0.0, 1.454, -0.257], [-1.259, 3.634, -0.257], [-10.071, 1.454, -0.257], [-11.33, 3.634, -0.257], [-7.553, 1.454, -0.257], [-8.812, 3.634, -0.257], [-5.036, 1.454, -0.257], [-6.294, 3.634, -0.257], [-1.259, 2.18, 0.257], [-2.518, 4.361, 0.257], [-11.33, 2.18, 0.257], [0.0, 4.361, 0.257], [-8.812, 2.18, 0.257], [-10.071, 4.361, 0.257], [-6.294, 2.18, 0.257], [-7.553, 4.361, 0.257], [-3.777, 2.18, 0.257], [-5.036, 4.361, 0.257], [-1.259, 2.18, 1.799], [-2.518, 4.361, 1.799], [-11.33, 2.18, 1.799], [0.0, 4.361, 1.799], [-8.812, 2.18, 1.799], [-10.071, 4.361, 1.799], [-6.294, 2.18, 1.799], [-7.553, 4.361, 1.799], [-3.777, 2.18, 1.799], [-5.036, 4.361, 1.799], [0.0, 2.907, 2.313], [-1.259, 0.727, 2.313], [-10.071, 2.907, 2.313], [-11.33, 0.727, 2.313], [-7.553, 2.907, 2.313], [-8.812, 0.727, 2.313], [-5.036, 2.907, 2.313], [-6.294, 0.727, 2.313], [-2.518, 2.907, 2.313], [-3.777, 0.727, 2.313], [0.002, 2.906, 3.854], [-1.258, 0.725, 3.855], [-10.071, 2.906, 3.854], [-11.329, 0.725, 3.855], [-7.554, 2.908, 3.855], [-8.811, 0.727, 3.854], [-5.036, 2.909, 3.854], [-6.294, 0.728, 3.854], [-2.516, 2.907, 3.853], [-3.777, 0.727, 3.854], [-6.295, 3.636, 4.366], [-8.813, 3.634, 4.369], [-11.33, 3.633, 4.368], [-5.035, 1.455, 4.367], [-7.553, 1.454, 4.368], [0.001, 1.453, 4.368], [-1.257, 3.632, 4.367], [-10.07, 1.453, 4.368], [-2.518, 1.453, 4.368], [-3.776, 3.633, 4.368], [-8.813, 3.634, 5.91], [-6.295, 3.634, 5.908], [0.001, 1.455, 5.91], [-1.258, 3.634, 5.909], [-11.329, 3.634, 5.91], [-2.516, 1.453, 5.909], [-5.035, 1.454, 5.908], [-10.071, 1.453, 5.91], [-7.554, 1.455, 5.909], [-3.776, 3.634, 5.909], [-3.775, 2.18, 6.42], [-11.329, 2.18, 6.424], [-12.588, 4.361, 6.423], [-1.258, 2.18, 6.423], [-6.294, 2.18, 6.423], [-8.813, 2.18, 6.423], [-5.036, 4.36, 6.42], [-10.07, 4.361, 6.424], [-2.517, -0.0, 6.422], [-7.554, 4.361, 6.421], [-11.33, 2.18, 7.972], [-12.588, 4.359, 7.971], [-3.775, 2.182, 7.968], [-1.26, 2.179, 7.971], [-8.814, 2.181, 7.971], [-5.033, 4.362, 7.969], [-6.296, 2.182, 7.969], [-2.516, 4.362, 7.97], [-10.072, 4.361, 7.972], [-7.554, 0.001, 7.969], [-2.517, 2.908, 8.47], [-3.775, 0.728, 8.469], [-12.59, 2.905, 8.47], [-10.072, 2.907, 8.472], [-11.332, 0.726, 8.472], [-1.257, 0.726, 8.472], [-7.554, 2.908, 8.469], [-6.293, 0.728, 8.469], [-5.036, 2.907, 8.467], [-8.812, 0.727, 8.47], [-3.778, 0.726, 9.834], [-12.59, 2.909, 9.837], [-11.331, 0.73, 9.837], [-2.517, 2.911, 9.836], [-1.254, 0.727, 9.837], [-6.291, 0.725, 9.836], [-10.077, 2.905, 9.837], [-8.813, 0.727, 9.835], [-7.554, 2.91, 9.835], [-5.037, 2.91, 9.833], [-6.305, 1.941, 13.075], [-9.449, 1.942, 13.069], [-3.16, 1.942, 13.07], [-12.599, 1.947, 13.065], [-7.874, 4.124, 13.399], [-4.735, 4.124, 13.399], [-11.026, 4.126, 13.397], [-1.583, 4.126, 13.397], [-7.879, 1.944, 15.264], [-4.73, 1.944, 15.264], [-1.583, 1.945, 15.258], [-11.025, 1.945, 15.257], [-9.452, 4.125, 15.392], [-3.157, 4.124, 15.393], [-6.304, 4.124, 15.397], [-12.598, 4.126, 15.392], [-7.879, 4.126, 17.662], [-11.026, 4.126, 17.662], [-1.584, 4.126, 17.662], [-4.73, 4.126, 17.663], [-9.453, 1.946, 17.583], [-12.599, 1.946, 17.583], [-3.157, 1.946, 17.584], [-6.305, 1.946, 17.586], [-7.878, 1.947, 19.77], [-11.025, 1.947, 19.77], [-1.585, 1.947, 19.77], [-4.731, 1.946, 19.77], [-9.451, 4.127, 19.856], [-12.599, 4.127, 19.854], [-3.158, 4.127, 19.856], [-6.305, 4.127, 19.857]]}}], "notes_on_the_results": {"notes": ["in cell 2 some or most of the terminating atoms have left the carbon, so the face is no longer as it's named", "at electron barriers under 0.36 eV the Fermi level is inside r²SCAN's own conduction band, whose electrons may hold the barrier up", "the search could add or remove atoms at the chemical potentials given, as if from a reservoir, and the interface energy includes what that gained; had the two crystals been their only source, with pure elements left over, the same cells would give −4.54 J/m², or less if those elements reacted in turn"]}, "run_times": ["structure search with the learned potential PET-MAD, 5 runs (145 to 248 atoms): 1,356 to 2,493 s each on 16 vCPUs (AMD EPYC, Intel Xeon).", "r²SCAN relaxation in our DFT code, 3 runs (146 to 248 atoms): 1,088 to 3,423 s each on 16 vCPUs (Intel Xeon).", "r²SCAN single point in our DFT code, 3 runs (146 to 248 atoms): 397 to 1,965 s each on 16 vCPUs (AMD EPYC, Intel Xeon)."]}